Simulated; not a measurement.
{"formula": "YNi2GaSi", "space_group": "P4/nmm", "property": "relaxed structure and formation energy", "method": {"name": "r²SCAN", "program": "dft", "known_error": "On alloys and other crystals with few anions or none in our tests, it missed measured formation enthalpies by 0.05 eV per atom and volumes by 1.5% on average. Its competing phases and elements may have used any of our builds. Put on one zero, their energies agreed within 0.13 meV per atom in nine of ten, but about one magnetic run in fifty ended in another state."}, "notes": ["A learned potential took the relaxation's first steps, and DFT finished it. No distortion of lower symmetry was looked for, except any that an order of spins or orbitals brings, so the crystal may be unstable against one.", "The hull is built from a list of measured and predicted phases of these elements, in the same method. Most of those were relaxed by a learned potential and then loosely by DFT, which in a few left the potential's cell as it was.", "In our tests the cohesive energies of 22 transition metals missed by 0.4 eV per atom on average, and a compound carries its elements' errors in proportion.", "The states at the Fermi level are averaged over about 0.1 eV.", "A label such as Ni1 counts that element's sites, in the structure's order.", "Our list of phases has no other structure of this formula, so none was compared."], "values": {"formation_energy_eV_per_atom": -0.769, "energy_above_hull_meV_per_atom": 0, "cohesive_energy_eV_per_atom": 4.96, "band_gap_eV": 0.0, "states_at_fermi_level_per_eV_per_atom": 0.6, "unenhanced_sommerfeld_coefficient_mJ_per_K2_per_mol_of_atoms": 1.43, "density_g_per_cm3": 6.61, "volume_Å3_per_atom": 15.28, "magnetic_order": "none", "dimensions_of_bonding": 3, "is_polar": false, "nearest_neighbours_Å": {"Ni–Si": 2.25, "Ni–Ga": 2.42, "Y–Ni": 3.01}, "neighbours": {"Y": "8 Ni (4 at 3.01 and 4 at 3.10 Å), 4 Si at 3.05 Å and 4 Ga at 3.16 Å [1 more Si at 3.58 Å]", "Ni1": "4 Si at 2.32 Å, 4 Ni at 2.81 Å and 4 Y at 3.10 Å", "Ni2": "1 Si at 2.25 Å, 4 Ga at 2.42 Å and 4 Y at 3.01 Å", "Ga": "4 Ni at 2.42 Å, 4 Ga at 2.81 Å and 4 Y at 3.16 Å [distorted cuboctahedron]", "Si": "5 Ni (1 at 2.25 and 4 at 2.32 Å) and 4 Y at 3.05 Å [1 more Y at 3.58 Å]"}, "shortest_distances_of_other_pairs_Å": {"Si–Si": 3.69, "Y–Y": 3.97}, "lowest_mixture_of_other_formulas": [{"formula": "Y2Ni4GaSi3", "space_group": "P-4m2", "share_of_atoms": 0.667, "formation_energy_eV_per_atom": -0.816, "structure_is_from": "Alexandria"}, {"formula": "YNi3Ga2", "space_group": "P-62m", "share_of_atoms": 0.2, "formation_energy_eV_per_atom": -0.566, "structure_is_by_analogy": true}, {"formula": "YNiGa2", "space_group": "Cmmm", "share_of_atoms": 0.133, "formation_energy_eV_per_atom": -0.708, "structure_is_by_analogy": true}], "energy_above_that_mixture_meV_per_atom": -17}, "structure": {"origin_choice": 2, "cell": {"a": 3.972, "c": 9.684}, "sites": [["Y", "2c", 0.25, 0.25, 0.2456], ["Ni", "2a", 0.75, 0.25, 0], ["Ni", "2c", 0.25, 0.25, 0.6437], ["Ga", "2b", 0.75, 0.25, 0.5], ["Si", "2c", 0.25, 0.25, 0.8762]], "relaxed_in": "r²SCAN", "before_relaxation": {"source": "a guess, made by putting other elements into another crystal's structure, and relaxing or resizing it with learned potentials", "space_group": "P4/nmm", "origin_choice": 2, "cell": {"a": 3.969, "c": 9.705}, "sites": [["Y", "2c", 0.25, 0.25, 0.2461], ["Ni", "2a", 0.75, 0.25, 0], ["Ni", "2c", 0.25, 0.25, 0.6439], ["Ga", "2b", 0.75, 0.25, 0.5], ["Si", "2c", 0.25, 0.25, 0.8764]]}}, "notes_on_the_results": {"notes": ["The formation energy is relative to hcp Y (ferromagnetic in r²SCAN, unlike the real metal; the moments lower that metal by about 40 meV per Y atom), ferromagnetic fcc Ni, α-Ga and diamond Si.", "The YNi₃Ga₂ in the mixture lies 14 meV per atom below a measured form, which is in space group P6/mmm (COD 1523637).", "The YNiGa₂ in the mixture lies 14 meV per atom below a measured form, which is in space group Cmcm (COD 1523101).", "The relaxed crystal is itself among the listed phases, one built by analogy with a form of YPt₂GaSi.", "No lower state came from starting with parallel or opposed spins."]}, "run_times": {"relaxation_and_ground_state": ["The learned potential PET-OMat, first guess at the structure, which DFT may not use (10 atoms): 8 s on 4 vCPUs (Intel Xeon).", "r²SCAN single point, 9 runs: from 6 s (10 atoms, 200 k-points, light settings) to 28 s (20 atoms, 100 k-points, spin-polarised, light settings) on 4 vCPUs (AMD EPYC), summing to 2.1 min.", "r²SCAN single point, 2 runs (20 atoms, spin-polarised, light settings): 17 s (100 k-points) and 21 s (128 k-points) on 16 vCPUs (AMD EPYC).", "r²SCAN relaxation (10 atoms, 256 k-points, 5 steps): 18 s on 4 vCPUs (AMD EPYC).", "r²SCAN single point with band energies (10 atoms, 294 k-points, bands at 156 k-points): 7 s on 16 vCPUs (AMD EPYC).", "Together these used 22 vCPU-minutes."]}}